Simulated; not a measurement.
{"fragment": "ZrF4", "formula": "ZrF4", "face": "ZrSi₂(021)", "about": "Part of a network of reactions for the thermal atomic layer deposition of ZrSi2 on itself. The slab was cut from the crystal at rev-vdW-DF2's lattice (a = 3.698, b = 14.789, c = 3.674 Å), and is 8.9 Å thick, with its lowest 56% of atoms held and Si outermost. In rev-vdW-DF2 it had the lowest surface energy, by only 2.8%, of 36 endings of 9 low-index faces that aren't polar, each in its smallest cell, at chemical potentials midway between those of the film's equilibria with its two neighbouring solids. In rev-vdW-DF2's tests of this slab with Cl, CO and an adatom, a finer k-mesh than the energies' moved an energy of adsorption by up to 0.02 eV (1.3%), a wider cell (where the site was the same) by 0.03 eV (2.3%), and more held layers by 0.10 eV (7.1%), where the percentages are of those energies' mean size. By rev-vdW-DF2's static energies this ending would take up more Si even at the film's Si-poor limit, so a lone fragment here binds to a face that would probably be partly covered.", "method": "Plane-wave PAW DFT. rev-vdW-DF2 made the structures and vibrations, from starts that learned potentials proposed, and r²SCAN+rVV10, optB88-vdW and RPBE are single points on those structures. optB88-vdW is close kin to rev-vdW-DF2, so their agreement shows little, and RPBE has no dispersion, so it binds large fragments too weakly. A star marks what is adsorbed. Each fragment is alone in its cell on a clean face, where a film that grows is crowded and rough. Energies are electronic, with no zero-point energy unless they say so. The slab is Zr18Si36, with its lowest 30 atoms held, in a cell of 0.92 nm² by 25 Å, with a dipole correction. Its k-mesh is 2×2 shifted for structures and 3×3 for energies, which are extrapolated from a Gaussian smearing of 0.2 eV. Each energy had a search for lower electronic states. rev-vdW-DF2's also tested for a magnet, and the other methods have spin only where it found one. Free molecules and solids were relaxed in rev-vdW-DF2 too, in cells and meshes of their own, and each method has one cutoff for them and the slab. Atoms count as bonded within 1.22 times the sum of their covalent radii plus 0.1 Å, and hollows of different stacking aren't told apart. Wavenumbers are with the slab held still, so by the reduced mass the stretch of a bond to one of its atoms is too low, by up to about half where that atom is much the lighter.", "search": "The learned potential PET-MAD relaxed 112 starts, which were made by bringing the free molecule down onto the face, and as that could put its centre on the slab, 72 more that were docked. It then tried 96 changes to the lowest. Another learned potential relaxed 144 more starts. DFT relaxed 5 of the proposed structures.", "known_errors": ["Against 9 binding energies of H, O and small molecules on Ru, Rh and Ir, derived from measurements, the mean absolute error was 0.33 eV (29% of the mean size) in rev-vdW-DF2, 0.49 (43%) in r²SCAN+rVV10, 0.33 (29%) in optB88-vdW and 0.29 (25%) in RPBE. In rev-vdW-DF2, all of them were too strong. RPBE's error is mostly that of NH₃ and two alkanes, which it binds too weakly or not at all. In rev-vdW-DF2, 7 differences between them of over 0.2 eV (0.61 on average) were 25% off, and 100% had the right sign. So rev-vdW-DF2 missed our pass mark (0.2 eV and 25%, with differences under 50% off and 85% right in sign). Trends between faces are barely tested. No measured case had a halogen, a precursor or a large ligand, or was on Mo or a compound.", "In all 26 whole reactions that were checked against tabulated enthalpies (of metal halides, carbonyls and RuO₄), all four methods put the way from the gaseous precursor to the film too far uphill, by a mean 1.6 to 1.9 eV a molecule (47% to 57% of the mean size). Their spread doesn't show this error, and how it's shared among the steps is unknown.", "A random 75 early fragments were searched again, about three times as hard and from another seed. In rev-vdW-DF2 that found a state over 0.1 eV lower (3% of a mean formation energy) in 6 of them, by at most 0.8 eV. The larger ones among them had had about 50 to 65 starts on PET-MAD, where later ones have 112."], "adsorption_energy_eV": {"reaction": "ZrF4(g) → ZrF4*", "rev-vdW-DF2": -1.19, "r²SCAN+rVV10": -1.5, "optB88-vdW": -1.26, "RPBE": 0.11, "range": "1.61 eV, 159% of their mean size (0.31 eV without RPBE)", "signs": "differ, but only by RPBE's"}, "formation_energy_eV": {"reaction": "Zr(solid) + 4 HF(g) → ZrF4* + 2 H2(g)", "rev-vdW-DF2": -7.59, "r²SCAN+rVV10": -8.11, "optB88-vdW": -7.97, "RPBE": -6.37, "range": "1.74 eV, 23% of their mean size (0.52 eV without RPBE)", "signs": "agree"}, "desorption": {"about": "Whole, by detailed balance with an ideal gas, assuming that every collision sticks with no barrier, on 15 sites a nm². It may react sooner. The adsorbate's atoms vibrate harmonically on a rigid slab, with imaginary modes and those under 50 cm⁻¹ raised to that, which understates the entropy of what is loosely bound.", "°C": [200, 300, 400], "rev-vdW-DF2_zero_point_change_on_adsorbing_eV": 0.02, "free_energy_of_adsorption_at_10_Pa_eV": {"rev-vdW-DF2": [0.15, 0.42, 0.68], "r²SCAN+rVV10": [-0.16, 0.11, 0.38], "optB88-vdW": [0.09, 0.36, 0.62]}, "log10_rate_constant_per_s": {"rev-vdW-DF2": [5.4, 7.4, 8.8], "r²SCAN+rVV10": [2.1, 4.7, 6.5], "optB88-vdW": [4.7, 6.9, 8.4], "range": [3.3, 2.7, 2.3]}, "unbound_at_this_structure_or_too_weakly_bound_for_a_rate_in": ["RPBE"]}, "in_rev-vdW-DF2": {"bonded": "Zr to 3 Si and 3 Zr; F to 1 Zr (×3)", "bonds_to_the_slab_Å": {"Zr1–Si(s)": [2.77, 2.78, 3.14], "Zr1–Zr(s)": [3.49, 3.49, 3.63], "F2–Zr(s)": [2.21], "F3–Zr(s)": [2.35], "F4–Zr(s)": [2.21]}, "own_bonds_Å": {"Zr1–F2": 2.1, "Zr1–F3": 2.08, "Zr1–F4": 2.1, "Zr1–F5": 1.9}, "bader_charge_e": -0.6, "bader_charges_e": {"Zr1": 2.34, "F2": -0.76, "F3": -0.77, "F4": -0.76, "F5": -0.65}, "work_function_eV": {"clean": 4.95, "with_it": 5.55}, "d_band_centre_of_the_bonded_atoms_when_clean_eV": 1.3, "largest_move_of_a_slab_atom_Å": 0.25, "wavenumbers_cm-1": "70 90 112 133 137 164 200 208 256 282 317 376 394 427 638", "poses_and_their_eV_above_it_on_the_structures_mesh": [["Zr to 3 Si and 3 Zr; F to 1 Zr (×3)", 0.0], ["Zr to 2 Si and 2 Zr; F to 1 Zr (×2)", 0.16], ["Zr to 1 Si and 1 Zr; F to 1 Zr (×2)", 0.23], ["Zr to 3 Si and 2 Zr; F to 1 Zr (×2); F to 1 Si", 0.25], ["Zr to 1 Si and 2 Zr; F to 1 Zr (×2)", 0.32]], "structure_Å": "Zr1 0.00 0.00 1.23; F2 -0.61 2.01 1.19; F3 1.72 -1.15 1.06; F4 -2.09 -0.20 1.20; F5 0.17 -0.12 3.12; Si(s) -0.08 0.06 -1.90; Zr(s) 2.23 -1.50 -1.20; Zr(s) -2.73 -0.38 -0.91; Zr(s) -0.67 2.67 -0.92; Si(s) -0.51 -2.09 -0.52; Si(s) 1.74 1.26 -0.52"}, "run_times": ["a search for a fragment's poses with the learned potential PET-MAD (59 atoms): 608 s on 16 vCPUs (Intel Xeon).", "relaxations with a learned potential, and not DFT (59 atoms): 33 s on one shared H100.", "rev-vdW-DF2 relaxation of a slab, 6 runs (54 to 59 atoms): 18 to 214 s each on 16 vCPUs (AMD EPYC, Intel Xeon).", "rev-vdW-DF2 single point on a slab, with a search for lower electronic states, 3 runs (54 to 59 atoms): 11 to 177 s each on 16 vCPUs (AMD EPYC).", "r²SCAN+rVV10 single point on a slab, with a search for lower electronic states, 2 runs (54 to 59 atoms): 105 to 178 s each on 16 vCPUs (Intel Xeon).", "optB88-vdW single point on a slab, with a search for lower electronic states, 2 runs (54 to 59 atoms): 34 to 50 s each on 16 vCPUs (Intel Xeon).", "RPBE single point on a slab, with a search for lower electronic states, 2 runs (54 to 59 atoms): 16 s each on 16 vCPUs (AMD EPYC).", "rev-vdW-DF2 force constants of an adsorbate by finite differences in the DFT code (59 atoms): 156 s on 16 vCPUs (AMD EPYC)."]}